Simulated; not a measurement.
{"formula": "Cs3U3SnS8", "space_group": "R-3m", "property": "plasma frequency and Fermi velocity", "method": {"name": "r²SCAN+rVV10", "program": "The DFT code and BoltzTraP2 26.3.1", "known_error": "In our tests on 28 metals, its plasma frequencies missed the measured ones by 13% in the median and were mostly too high, most of all in the magnets Fe and FeSn, at 1.7 and 2.6 times the measured."}, "notes": ["BoltzTraP2 interpolated the bands from 366 irreducible k-points. The sums over the Fermi surface are at 300 K, without spin–orbit coupling. The plasma frequency is Drude's, unscreened. All electrons are taken to have one mean free path λ, which isn't calculated. Correlations that make electrons heavier are left out.", "In reality an actinide's 5f bands are much changed by spin–orbit coupling and by correlation, which are left out, so these figures are only a rough guide wherever those bands reach the Fermi level.", "These are the figures of the magnetic order that is given, and can change much with that order.", "The remaining notes are on the crystal's structure and ground state.", "A partly filled 5f shell has several states in r²SCAN, and a calculation can end in one that is up to 0.1 eV per atom above the lowest, with another gap and another ranking of the magnetic orders.", "The ground state's moments on uranium are the spins alone, without the orbital moments that spin–orbit coupling brings. The real moments on uranium, and their order, may be quite different, or they may vanish.", "r²SCAN puts the filled 5f levels of uranium too high and the empty ones too low, which can close a gap, and then makes its magnetic order unreliable.", "r²SCAN+rVV10 can give a metal moments that are too large, or that the real one lacks, and can choose the wrong order."], "caution": "Some of these results are doubtful; see the notes after them.", "values": {"plasma_frequency_eV": 1.2, "rms_fermi_velocity_1e5_m_per_s": 2.48, "resistivity_times_mean_free_path_1e-16_ohm_m2": 88.1, "lowest_plasma_frequency_eV": 0.02, "highest_plasma_frequency_eV": 1.47, "resistivity_times_mean_free_path_along_best_axis_1e-16_ohm_m2": 58.7, "resistivity_times_mean_free_path_along_worst_axis_1e-16_ohm_m2": null, "spin_polarisation_of_current_percent": 100}, "structure": {"cell": {"a": 8.244, "c": 23.975}, "sites": [["Cs", "9d", 0.5, 0, 0.5], ["U", "9e", 0.5, 0, 0], ["Sn", "3a", 0, 0, 0], ["S", "6c", 0, 0, 0.2727], ["S", "18h", 0.1586, 0.8414, 0.6066]], "relaxed_in": "r²SCAN+rVV10", "starting_structure": "a calculated one from the Alexandria database"}, "ground_state": {"method": "r²SCAN+rVV10", "program": "dft", "energy_above_hull_meV_per_atom": 24, "magnetic_order": "ferromagnetic", "kind_of_order_is_decided_in_this_method": false}, "notes_on_the_results": {"notes": ["The plasma frequency is 1.47 eV in the ab plane and 0.02 along c, with a root mean square of 1.20.", "The resistivity times λ is 58.7 × 10⁻¹⁶ Ω m² in the ab plane and over 100000 along c, with a harmonic mean of 88.1. A product of over 999 isn't given as a value, since it is only rough, and the k-mesh's noise can make it far too low.", "The mean plasma frequency is 1.20 eV for the majority spin and 0.00 eV for the minority spin, which add in squares. In these sums the two spins have 0.28 and 0.00 states per eV and atom. With one relaxation time, the current's spin polarisation is 100%, in favour of the majority spin.", "A plasma frequency under 0.2 eV may be mostly the k-mesh's noise.", "The remaining notes are on the crystal's structure and ground state.", "The magnetic order is undecided, since the lowest states are too close to rank with confidence."]}, "run_times": {"this_property": ["r²SCAN+rVV10 single point with band energies, 7 runs (15 atoms, 6×6×6 k-mesh, spin-polarised): from 52 s (bands at 28 k-points) to 3.0 min (bands at 320 k-points) on 16 vCPUs (Intel Xeon), summing to 11 min.", "BoltzTraP2, band interpolation and Boltzmann transport, 4 runs (15 atoms, 6 bands): from 3 s (28 irreducible k-points) to 4 s (366 irreducible k-points) on 4 vCPUs (AMD EPYC), summing to 14 s.", "Together these used 3.0 vCPU-hours."]}}